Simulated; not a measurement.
{"formula": "NiAsF", "space_group": "P2_1", "property": "infrared spectrum", "method": {"name": "r²SCAN, from the harmonic vibrations at Γ and the Born charges, with those charges from Berry phases, and with the electronic permittivity in PBEsol+U (U = 6.2 eV on Ni)", "program": "our DFT code", "known_error": "In our tests of r²SCAN on 200 measured infrared and Raman lines of 41 crystals, half of the frequencies were within 1.6% and nine in ten within 7%, soft ones worst, but no intensity was compared with a measurement; none of those tests was on a magnet."}, "notes": ["By symmetry, the optical modes are 8A + 7B, seen in both Raman and infrared spectra.", "Only a few kinds of bond are examined in naming a mode's motion, so it may also stretch others.", "The lines are at their harmonic, transverse frequencies. Stability away from Γ wasn't calculated. Intensities are areas, averaged over directions and for a mole of the formula as it's written. A relative one has the largest as 100. Brackets give the direction of the field that is absorbed. Only the main shares of the kinetic energy are given.", "The remaining notes are on the crystal's structure and ground state.", "r²SCAN can choose the wrong magnetic order, or give one to a crystal that really has none."], "caution": "Some of these results are doubtful; see the notes after them.", "values": {"infrared_active_lines": 15, "strongest_line_cm-1": 426, "its_intensity_km_per_mol": 317, "total_intensity_km_per_mol": 762, "highest_polar_longitudinal_frequency_cm-1": 484, "lines": [{"frequency_cm-1": 61, "symmetry": "A (∥ b)", "relative_intensity": 7, "raman_active": true, "kinetic_energy": "As 57%, F 35%"}, {"frequency_cm-1": 131, "symmetry": "A (∥ b)", "relative_intensity": 0, "raman_active": true, "kinetic_energy": "Ni 82%, As 17%"}, {"frequency_cm-1": 146, "symmetry": "B (⊥ b)", "relative_intensity": 17, "raman_active": true, "kinetic_energy": "As 48%, F 39%"}, {"frequency_cm-1": 156, "symmetry": "A (∥ b)", "relative_intensity": 4, "raman_active": true, "kinetic_energy": "F 51%, As 37%"}, {"frequency_cm-1": 156, "symmetry": "B (⊥ b)", "relative_intensity": 0, "raman_active": true, "kinetic_energy": "As 77%, Ni 15%"}, {"frequency_cm-1": 170, "symmetry": "A (∥ b)", "relative_intensity": 3, "raman_active": true, "kinetic_energy": "As 50%, Ni 45%"}, {"frequency_cm-1": 186, "symmetry": "B (⊥ b)", "relative_intensity": 4, "raman_active": true, "kinetic_energy": "Ni 90%"}, {"frequency_cm-1": 213, "symmetry": "A (∥ b)", "relative_intensity": 1, "raman_active": true, "kinetic_energy": "As 77%, Ni 16%"}, {"frequency_cm-1": 227, "symmetry": "B (⊥ b)", "relative_intensity": 16, "raman_active": true, "kinetic_energy": "F 56%, Ni 24%, As 20%", "motion": "stretches Ni–F"}, {"frequency_cm-1": 237, "symmetry": "B (⊥ b)", "relative_intensity": 29, "raman_active": true, "kinetic_energy": "F 66%, Ni 26%", "motion": "stretches Ni–F"}, {"frequency_cm-1": 250, "symmetry": "A (∥ b)", "relative_intensity": 1, "raman_active": true, "kinetic_energy": "Ni 58%, F 36%"}, {"frequency_cm-1": 255, "symmetry": "B (⊥ b)", "relative_intensity": 13, "raman_active": true, "kinetic_energy": "As 44%, Ni 42%"}, {"frequency_cm-1": 267, "symmetry": "A (∥ b)", "relative_intensity": 0, "raman_active": true, "kinetic_energy": "F 68%, Ni 24%", "motion": "stretches Ni–F"}, {"frequency_cm-1": 379, "symmetry": "A (∥ b)", "relative_intensity": 44, "raman_active": true, "kinetic_energy": "F 85%, Ni 15%", "motion": "stretches Ni–F"}, {"frequency_cm-1": 426, "symmetry": "B (⊥ b)", "relative_intensity": 100, "raman_active": true, "kinetic_energy": "F 87%", "motion": "stretches Ni–F"}]}, "structure": {"cell": {"a": 3.45, "b": 4.258, "c": 5.874, "beta": 93.43}, "sites": [["Ni", "2a", 0.2276, 0, 0.2961], ["As", "2a", 0.298, 0.6989, 0.9624], ["F", "2a", 0.2489, 0.3189, 0.5391]], "relaxed_in": "r²SCAN", "starting_structure": "a calculated one from the Open Quantum Materials Database"}, "ground_state": {"method": "r²SCAN", "program": "our DFT code", "energy_above_hull_meV_per_atom": 349, "magnetic_order": "antiferromagnetic"}, "repeats": [{"of": "the infrared spectrum", "report": ["The force constants were calculated again, by displacements in VASP with r²SCAN, on the first calculation's structure, with no atom relaxed again. The highest mode lies at 430 cm⁻¹. The line at 426 cm⁻¹ moves to 430. The strengths weren't repeated, so the choice of the strongest line is the first calculation's. In r²SCAN the least direct gap is only 0.48 eV, and under 1 eV VASP's response needs more k-points than we give it time for.", "A value that rests on strengths which weren't repeated (here the strength of the strongest infrared line; the strength per volume of all the infrared lines; the share of the strongest infrared line in the strength of all) isn't checked by this."]}], "notes_on_the_results": {"notes": ["HSE06 gave no electronic permittivity. The response to a field didn't converge with the k-points of our usual mesh, and no finer one was run. So PBEsol stood in for HSE06, with a U of 6.2 eV on Ni. In our tests PBEsol+U's value was 8 to 34% above HSE06's in seven magnets, and 81% in one with a narrow gap, so it doesn't compare well with another crystal's in HSE06.", "The Born charges, as means over directions and each element's atoms, are 1.35 for Ni, 0.33 for As and −1.68 for F. A line's dipole needn't follow from the mean Born charges, since their principal values run from 0.35 to 2.29 for Ni, from −0.87 to 1.59 for As and from −2.87 to −0.47 for F.", "The remaining notes are on the crystal's structure and ground state.", "The crystal's relaxation began in space group Pmn2_1 with 6 atoms in the primitive cell, and didn't keep that symmetry.", "Against the structure on which the magnetic orders were first compared, the lowest one's relaxation strains the crystal by up to 5.2% and shifts atoms by up to 0.16 Å.", "Without a U, the gap in r²SCAN of a compound with moments on an open d shell can be several times too narrow."]}, "run_times": {"this_property": ["Our DFT code, r²SCAN finite-difference Γ-point phonons with their ground state (12 atoms, 252 k-points, spin-polarised): 7.6 min on 16 vCPUs (Intel Xeon).", "Our DFT code, r²SCAN single point with Berry-phase polarisation, 19 runs (12 atoms, 324 k-points, spin-polarised): 25 s to 1.9 min each on 16 vCPUs, summing to 22 min.", "Our DFT code, HSE06 single point (12 atoms, 48 k-points, spin-polarised): 38 s on 16 vCPUs (Intel Xeon).", "Our DFT code, HSE06 DFPT permittivity and Born charges with their ground state (12 atoms, 48 k-points, spin-polarised): 41 min on 32 vCPUs (Intel Xeon).", "Our DFT code, PBEsol+U single point, 4 runs (12 atoms, spin-polarised): from 5 s (36 k-points, light settings) to 19 s (60 k-points) on 4 vCPUs, summing to 43 s.", "Our DFT code, PBEsol+U single point (12 atoms, 252 k-points, spin-polarised): 16 s on 16 vCPUs (Intel Xeon).", "Our DFT code, PBEsol+U search for the lowest filling of the orbitals, 2 runs (12 atoms, 20 k-points, spin-polarised, light settings): 5 to 19 s each on 4 vCPUs (AMD EPYC).", "Our DFT code, PBEsol+U single point with band energies, 4 runs (12 atoms, 252 k-points, spin-polarised): from 15 s (bands at 37 k-points) to 53 s (bands at 23 k-points) on 16 vCPUs, summing to 2.0 min.", "Our DFT code, PBEsol+U DFPT permittivity and Born charges with their ground state (12 atoms, 252 k-points, 800-point k-mesh for the density and further k-points of its own for the field's response, spin-polarised): 6.2 min on 32 vCPUs (Intel Xeon).", "Together these used 34 vCPU-hours."]}}